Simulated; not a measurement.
{"material": "amorphous SiO₂/largely crystalline HfO₂ with an oxide layer of 50% P and 50% U", "family": "dipole layers between amorphous silica and largely crystalline hafnia", "design": {"dopant": "U", "codopant": "P", "share": 50}, "added_cations_1e14_per_cm2": {"P": 3.63, "U": 3.63}, "method": "Learned potentials made this structure. NEP89 quenched the two films, and PET-MAD relaxed them, and then, with every mass set to 25 u, melted the middle of the stack at 5000 K, held it at 3200 K for 4.5 ps, cooled it to 1400 K in 9 ps and then to 100 K, and relaxed it. r²SCAN at 500 eV (PAW, Γ point, dipole correction) then relaxed it for up to 12 steps, towards 0.12 eV/Å. Atoms tagged 0 stayed where the potentials put them, and those tagged 2 moved as one body. The undoped stacks' and crystalline oxides' values were calculated beforehand in the DFT code, with the same PAW files. A threshold shift is the vacuum step of a blank, which is the same stack with a layer of HfO₂, less this stack's. In trials with P alone, no chain of bonds joined the silica to the hafnia in 3 of 16 cells. The shift of such a cell is that of two separate faces with the oxide between them, and not of a bonded gate stack.", "check_against_measurements": "This method missed its check: for six elements, differences between mean shifts were 0.32 V off, where 0.25 was allowed and predicting no change gives 0.44. That supports a large change's direction, and not its size. The other quantities are unchecked. No measured shift was compared for P. No measured shift was compared for U.", "limits": "There is no silicon channel, gate metal or fixed charge, and the layer was put at the interface by hand. The potentials have no explicit long-range electrostatics. PET-MAD's energies favour large dipoles more than r²SCAN's do, so it probably exaggerates differences between layers. The slab's free faces can set its gap. The melt's height is fixed by an assumed volume for each oxide, which the added thickness mostly repeats.", "note": "This is one small glass. Its step scatters from glass to glass by 0.6 to 1.2 V, depending on the layer, so only the mean of many is a prediction. A state's shares are as the DFT code divides it among the atoms, and another division would give other shares.", "zero_of_the_shifts": "The blank only adds HfO₂ to HfO₂, which should shift nothing, yet its vacuum step lies 0.26 ± 0.05 V from that of the stack with no layer, for an unknown cause. So the zero of these shifts is unsure by about that much, and those from the blank were mostly more negative than the measured ones.", "threshold_shift_of_all_cells_V": {"mean": -0.467, "standard_error": 0.073, "cells": 119, "mean_from_the_stack_with_no_layer": -0.19}, "r2SCAN": {"vacuum_step_hafnia_less_silica_eV": -0.344, "slab_gap_eV": 1.034, "highest_filled_state_shares": {"Si": 0.0, "O": 0.96, "Hf": 0.04, "U": 0.0, "P": 0.0}, "lowest_empty_state_shares": {"Si": 0.0, "O": 0.1, "Hf": 0.0, "U": 0.9, "P": 0.0}, "threshold_shift_V": -1.061, "largest_force_left_eV_per_angstrom": 0.079, "dopants": {"P": {"effective_coordination_number": 3.98, "oxygen_bond_angstrom": 1.536, "share_of_its_oxygens_on_Si": 0.12, "share_of_its_oxygens_on_Hf": 0.69}, "U": {"effective_coordination_number": 4.04, "oxygen_bond_angstrom": 1.973, "share_of_its_oxygens_on_Si": 0.0, "share_of_its_oxygens_on_Hf": 0.76}}, "Si_O_Si_bridges": 46, "oxygens_on_one_Si": 4, "O_O_bonds": 0}, "structure_from_the_learned_potentials": {"cell_angstrom": [10.5, 10.5, 30.0], "elements": "Si O Si O O Si Si O Si O O O O Si O Si O O O O Si O Si O O Si Si Si O O O O Si O O Si O O O Si O O O Si O Si O O O O O O O Si Si O O O O O O O Si Si Si O Si O O Si O O O Hf O O O Hf Hf O Hf O O O O O O O O O O Hf O O O Hf O O O Hf O O O O O Hf O O O Hf O Hf O Hf Hf O Hf O O O O O Hf Hf O Hf Hf O O O Hf O Hf Hf O O Hf O O O Hf O Hf Hf O O U U O O P U O O O P O O O O U O P O O O O O O O O O P O", "tags": "000011000110111111111010000111101010110101001101010011001110000000001100122111212212122122211111112122112221221221221211122211112212211221222111111111111111111111111111111111", "positions_angstrom": [[4.75, 7.036, 8.437], [2.42, 5.132, 5.691], [0.911, 1.338, 5.956], [9.968, 1.146, 5.187], [8.062, 0.404, 11.713], [7.33, 5.628, 9.101], [4.015, 5.354, 6.069], [6.361, 6.863, 8.647], [9.177, 10.267, 5.62], [10.259, 8.073, 9.696], [5.437, 1.039, 11.591], [8.077, 5.046, 7.79], [0.382, 3.311, 14.201], [4.07, 0.756, 10.717], [6.328, 4.672, 9.967], [0.148, 8.182, 11.284], [3.29, 4.447, 10.029], [9.688, 7.133, 12.109], [4.502, 0.792, 9.156], [2.143, 8.825, 9.09], [1.886, 4.701, 9.187], [4.184, 5.686, 7.678], [2.954, 8.434, 10.447], [8.884, 2.545, 7.902], [4.571, 6.675, 5.281], [6.017, 2.934, 6.044], [1.333, 4.062, 6.285], [6.946, 1.401, 11.119], [1.757, 7.849, 11.434], [4.555, 7.189, 12.522], [3.569, 9.772, 11.115], [9.097, 10.41, 7.26], [9.732, 3.11, 13.093], [2.568, 8.235, 5.3], [2.941, 1.874, 10.952], [8.727, 3.839, 6.929], [10.384, 9.705, 11.778], [7.038, 1.217, 9.515], [7.56, 3.459, 5.839], [8.844, 5.798, 11.71], [10.188, 4.301, 6.292], [7.348, 2.918, 11.512], [1.618, 2.688, 5.45], [0.97, 7.788, 8.653], [1.415, 6.226, 8.884], [9.64, 0.564, 11.315], [4.386, 8.223, 7.377], [10.146, 1.856, 12.166], [6.209, 0.022, 7.296], [9.814, 0.797, 9.721], [0.701, 8.116, 7.118], [10.209, 9.089, 5.1], [1.058, 3.824, 10.338], [2.498, 3.441, 11.1], [6.171, 10.5, 5.666], [0.667, 1.459, 7.556], [8.586, 5.907, 10.113], [2.552, 3.797, 12.651], [4.084, 7.396, 9.881], [5.818, 1.536, 5.205], [7.659, 10.104, 5.09], [1.819, 3.884, 7.806], [4.148, 8.184, 5.754], [5.887, 1.155, 8.406], [1.2, 8.951, 5.814], [4.926, 4.071, 5.652], [9.696, 1.158, 8.146], [5.078, 9.391, 5.165], [9.613, 4.499, 12.286], [6.449, 4.293, 11.546], [1.77, 10.483, 5.826], [5.759, 2.565, 7.615], [4.26, 1.714, 20.14], [4.398, 2.444, 24.486], [0.398, 9.448, 22.897], [1.203, 8.863, 18.68], [1.401, 6.264, 18.891], [2.892, 7.873, 19.55], [7.064, 7.694, 23.383], [3.879, 1.404, 13.956], [4.401, 5.943, 24.484], [3.255, 0.695, 24.907], [9.628, 1.019, 17.86], [5.697, 7.692, 24.855], [1.952, 7.261, 16.378], [0.4, 5.946, 22.897], [5.648, 9.447, 22.899], [4.547, 5.362, 14.64], [0.445, 4.194, 24.852], [8.174, 2.444, 23.094], [8.177, 5.944, 23.092], [6.258, 9.261, 20.664], [7.08, 7.575, 21.268], [1.836, 7.482, 21.198], [8.433, 2.258, 19.876], [0.65, 5.822, 20.782], [9.562, 4.564, 20.994], [5.941, 9.388, 13.713], [8.504, 4.194, 24.905], [7.829, 5.818, 20.33], [5.646, 2.445, 22.898], [3.256, 7.695, 24.906], [2.412, 0.951, 18.42], [1.734, 4.109, 21.188], [0.395, 2.443, 22.894], [9.65, 2.443, 24.482], [3.254, 4.195, 24.91], [4.036, 6.246, 19.333], [5.696, 4.193, 24.855], [9.653, 9.443, 24.485], [4.481, 0.7, 16.563], [9.649, 5.943, 24.482], [0.448, 0.695, 24.854], [4.431, 0.317, 18.616], [1.813, 4.194, 23.381], [2.926, 9.445, 23.095], [7.064, 5.809, 17.165], [5.649, 5.944, 22.898], [5.353, 4.143, 19.615], [1.254, 1.312, 20.99], [7.068, 4.164, 21.298], [8.507, 0.696, 24.909], [4.4, 9.444, 24.484], [7.063, 0.694, 23.384], [6.243, 1.378, 18.607], [10.072, 2.612, 20.987], [2.397, 2.509, 19.888], [0.163, 3.825, 16.61], [2.924, 2.445, 23.096], [2.927, 5.943, 23.095], [6.298, 2.463, 20.445], [5.696, 0.696, 24.856], [1.813, 0.694, 23.38], [9.289, 3.05, 18.001], [7.057, 10.35, 16.108], [8.175, 9.445, 23.101], [1.815, 7.694, 23.381], [6.716, 0.618, 21.277], [8.506, 7.692, 24.909], [0.447, 7.696, 24.853], [7.062, 4.194, 23.381], [7.292, 5.566, 12.293], [3.975, 3.525, 13.982], [0.873, 0.143, 17.397], [0.932, 1.567, 15.917], [8.052, 4.546, 18.469], [5.451, 7.047, 14.054], [7.776, 10.314, 17.887], [5.986, 9.401, 18.577], [5.132, 5.131, 17.374], [7.432, 3.104, 15.169], [0.017, 7.373, 17.831], [8.377, 2.757, 13.964], [3.136, 4.002, 18.545], [0.43, 3.02, 19.179], [2.839, 8.484, 16.281], [6.53, 7.189, 15.61], [6.973, 6.819, 18.798], [1.95, 9.696, 15.947], [9.588, 6.825, 19.824], [5.161, 0.201, 14.846], [2.471, 3.508, 15.462], [1.028, 3.058, 15.599], [8.215, 9.734, 19.607], [8.013, 2.446, 16.417], [5.159, 3.986, 12.389], [6.052, 2.525, 14.798], [3.55, 8.76, 17.648], [9.707, 9.127, 17.108], [4.186, 9.296, 20.207], [7.373, 4.601, 15.373], [9.151, 6.428, 16.88], [4.381, 4.865, 18.697], [3.952, 8.47, 15.204]]}, "structure_after_r2SCAN": {"cell_angstrom": [10.5, 10.5, 30.0], "elements": "Si O Si O O Si Si O Si O O O O Si O Si O O O O Si O Si O O Si Si Si O O O O Si O O Si O O O Si O O O Si O Si O O O O O O O Si Si O O O O O O O Si Si Si O Si O O Si O O O Hf O O O Hf Hf O Hf O O O O O O O O O O Hf O O O Hf O O O Hf O O O O O Hf O O O Hf O Hf O Hf Hf O Hf O O O O O Hf Hf O Hf Hf O O O Hf O Hf Hf O O Hf O O O Hf O Hf Hf O O U U O O P U O O O P O O O O U O P O O O O O O O O O P O", "tags": "000011000110111111111010000111101010110101001101010011001110000000001100122111212212122122211111112122112221221221221211122211112212211221222111111111111111111111111111111111", "positions_angstrom": [[4.75, 7.036, 8.437], [2.42, 5.132, 5.691], [0.911, 1.338, 5.956], [9.968, 1.146, 5.187], [8.077, 0.432, 11.713], [7.345, 5.64, 9.099], [4.015, 5.354, 6.069], [6.361, 6.863, 8.647], [9.177, 10.267, 5.62], [10.267, 8.09, 9.698], [5.446, 1.068, 11.583], [8.077, 5.046, 7.79], [0.452, 3.346, 14.183], [4.078, 0.777, 10.715], [6.353, 4.688, 9.973], [0.162, 8.208, 11.284], [3.308, 4.457, 10.012], [9.71, 7.155, 12.105], [4.5, 0.804, 9.153], [2.145, 8.827, 9.082], [1.896, 4.704, 9.186], [4.184, 5.686, 7.678], [2.962, 8.451, 10.438], [8.884, 2.545, 7.902], [4.571, 6.675, 5.281], [6.017, 2.934, 6.044], [1.333, 4.062, 6.285], [6.956, 1.422, 11.113], [1.769, 7.871, 11.429], [4.599, 7.259, 12.533], [3.573, 9.79, 11.103], [9.097, 10.41, 7.26], [9.788, 3.138, 13.092], [2.568, 8.235, 5.3], [2.954, 1.897, 10.964], [8.727, 3.839, 6.929], [10.397, 9.729, 11.778], [7.041, 1.23, 9.511], [7.56, 3.459, 5.839], [8.881, 5.815, 11.701], [10.188, 4.301, 6.292], [7.362, 2.936, 11.521], [1.618, 2.688, 5.45], [0.97, 7.788, 8.653], [1.415, 6.227, 8.883], [9.653, 0.59, 11.318], [4.386, 8.223, 7.377], [10.178, 1.878, 12.163], [6.209, 0.022, 7.296], [9.82, 0.809, 9.722], [0.701, 8.116, 7.118], [10.209, 9.089, 5.1], [1.079, 3.841, 10.35], [2.526, 3.468, 11.103], [6.171, 10.5, 5.666], [0.667, 1.459, 7.556], [8.604, 5.927, 10.107], [2.607, 3.846, 12.649], [4.087, 7.404, 9.879], [5.818, 1.536, 5.205], [7.659, 10.104, 5.09], [1.819, 3.884, 7.806], [4.148, 8.184, 5.754], [5.887, 1.155, 8.406], [1.2, 8.951, 5.814], [4.926, 4.071, 5.652], [9.696, 1.158, 8.146], [5.078, 9.391, 5.165], [9.654, 4.52, 12.275], [6.487, 4.321, 11.548], [1.77, 10.483, 5.826], [5.759, 2.565, 7.615], [4.4, 1.746, 20.143], [4.622, 2.487, 24.436], [0.622, 9.49, 22.848], [1.369, 8.941, 18.65], [1.546, 6.344, 18.819], [3.077, 7.926, 19.507], [7.288, 7.737, 23.333], [3.989, 1.504, 13.995], [4.624, 5.985, 24.435], [3.479, 0.737, 24.858], [9.741, 1.084, 17.801], [5.921, 7.735, 24.806], [2.094, 7.372, 16.337], [0.624, 5.989, 22.847], [5.872, 9.489, 22.849], [4.64, 5.483, 14.615], [0.669, 4.236, 24.802], [8.398, 2.487, 23.044], [8.4, 5.987, 23.042], [6.46, 9.31, 20.641], [7.297, 7.633, 21.224], [2.047, 7.519, 21.143], [8.568, 2.313, 19.82], [0.832, 5.865, 20.751], [9.748, 4.608, 20.952], [6.016, 9.514, 13.659], [8.728, 4.237, 24.855], [7.993, 5.875, 20.296], [5.869, 2.488, 22.849], [3.48, 7.738, 24.857], [2.579, 1.014, 18.386], [1.93, 4.173, 21.122], [0.619, 2.486, 22.845], [9.874, 2.486, 24.432], [3.478, 4.238, 24.86], [4.173, 6.282, 19.257], [5.92, 4.236, 24.805], [9.876, 9.486, 24.436], [4.611, 0.819, 16.544], [9.873, 5.986, 24.433], [0.672, 0.738, 24.805], [4.574, 0.383, 18.609], [2.037, 4.237, 23.332], [3.15, 9.488, 23.045], [7.193, 5.905, 17.148], [5.872, 5.986, 22.848], [5.469, 4.176, 19.596], [1.396, 1.359, 20.911], [7.257, 4.21, 21.242], [8.73, 0.739, 24.86], [4.624, 9.487, 24.434], [7.287, 0.737, 23.334], [6.37, 1.452, 18.574], [10.21, 2.642, 20.972], [2.553, 2.572, 19.861], [0.23, 3.952, 16.576], [3.147, 2.488, 23.047], [3.151, 5.986, 23.046], [6.431, 2.523, 20.459], [5.92, 0.739, 24.807], [2.036, 0.736, 23.33], [9.411, 3.137, 18.0], [7.151, 10.421, 16.032], [8.399, 9.487, 23.052], [2.039, 7.737, 23.331], [6.905, 0.666, 21.226], [8.73, 7.734, 24.859], [0.671, 7.738, 24.804], [7.286, 4.237, 23.331], [7.332, 5.592, 12.294], [4.034, 3.62, 13.986], [1.029, 0.242, 17.382], [1.086, 1.702, 15.952], [8.201, 4.652, 18.441], [5.574, 7.128, 14.004], [7.899, 10.445, 17.861], [6.181, 9.484, 18.482], [5.299, 5.144, 17.335], [7.524, 3.173, 15.181], [0.164, 7.461, 17.808], [8.446, 2.786, 13.972], [3.274, 4.036, 18.468], [0.563, 3.054, 19.142], [2.982, 8.595, 16.25], [6.627, 7.258, 15.566], [7.074, 6.891, 18.781], [2.098, 9.812, 15.934], [9.763, 6.866, 19.76], [5.288, 0.283, 14.857], [2.532, 3.69, 15.44], [1.111, 3.183, 15.586], [8.38, 9.769, 19.556], [8.099, 2.514, 16.436], [5.188, 4.055, 12.381], [6.134, 2.613, 14.815], [3.72, 8.848, 17.606], [9.857, 9.2, 17.092], [4.397, 9.333, 20.147], [7.499, 4.674, 15.361], [9.275, 6.568, 16.851], [4.521, 4.891, 18.646], [4.091, 8.581, 15.16]]}, "run_times": ["melt and quench of 2 cells with the learned potential PET-MAD, 64 runs (174 atoms): 2,369 to 5,615 s each on 4 vCPUs (AMD EPYC, Intel Xeon).", "r²SCAN relaxation, 128 runs (174 atoms): 483 to 8,116 s each on 16 vCPUs (AMD EPYC, Intel Xeon).", "HSE06 single point, 4 runs (174 atoms): 619 to 844 s each on 16 vCPUs (AMD EPYC)."]}